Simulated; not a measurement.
{"formula": "YSbTe", "space_group": "Pnma", "property": "orbital make-up of the electronic states", "method": {"name": "r²SCAN+rVV10, with Löwdin's projections of the states", "program": "our DFT code", "known_error": "In our tests on 61 crystals, our DFT code and VASP agreed within 0.05 eV on a centre and 1 point on a share nine times in ten, but another choice of orbitals often changes a share by 10 to 60% of itself, and typically moves a centre by 0.1 eV, or by 0.3 for an early metal's d and 0.7 for a metal's p."}, "notes": ["Our DFT code projects the states on free atoms' orbitals, made orthogonal by Löwdin's method, and our own script averages over energy, so counts and shares are approximate.", "A shell's centre is the mean energy of the middle 80% of its filled states, over all its element's atoms, and its marks are the means around their 10% and 90% points. Its count includes its share of the bonds, so a formally empty shell has one too.", "Energies are from the valence-band top, and states are counted down to −17 eV. A shell may have gaps between its marks, so its centre is a mean and needn't be a level. Weight in a distant band can pull a mark far out, and the centre too.", "The shares of the highest filled and the lowest empty state are means over any states that are degenerate with them. Those within 0.3 eV can differ, since a flatter band nearby can outweigh that state.", "The rest of the states lies in shells that aren't named, such as most elements' outer s, or in no orbital, as between the atoms. Most metals' empty p shells aren't projected on, so their neighbours' counts and shares take in part of that weight.", "The d shell of Y is wide enough to take in part of the neighbours' states, so its weight in the filled states can be too high.", "These states are calculated without spin–orbit coupling, which would split Sb 5p and Te 5p.", "The remaining notes are on the crystal's structure and ground state.", "Without spin–orbit coupling, a narrow gap in r²SCAN+rVV10 of a compound of Sb, Te, Hg or Tl can be too wide as well as too narrow."], "structure": {"cell": {"a": 7.82, "b": 4.211, "c": 10.244}, "sites": [["Y", "4c", 0.2237, 0.25, 0.1603], ["Sb", "4c", 0.1122, 0.25, 0.457], ["Te", "4c", 0.0782, 0.25, 0.8474]], "relaxed_in": "r²SCAN+rVV10", "starting_structure": "a calculated one from the Alexandria database"}, "values": {"filled_shells": {"Y 4d": {"electrons_per_atom": 2.0, "centre_eV": null, "lower_mark_eV": null, "upper_mark_eV": -1.2}, "Sb 5s": {"electrons_per_atom": 1.7, "centre_eV": -9.41, "lower_mark_eV": -11.8, "upper_mark_eV": -4.6}, "Sb 5p": {"electrons_per_atom": 3.4, "centre_eV": -3.1, "lower_mark_eV": null, "upper_mark_eV": -1.2}, "Te 5s": {"electrons_per_atom": 1.7, "centre_eV": -11.41, "lower_mark_eV": -12.1, "upper_mark_eV": -9.4}, "Te 5p": {"electrons_per_atom": 4.5, "centre_eV": -2.94, "lower_mark_eV": -4.8, "upper_mark_eV": -1.3}}, "shares_within_0.3_eV_of_the_valence_band_top_percent": {"Te 5p": 36, "Sb 5p": 34, "Y 4d": 17, "Sb 5s": 6, "Te 5s": 2, "the rest": 5}, "shares_within_0.3_eV_of_the_conduction_band_bottom_percent": {"Y 4d": 69, "Sb 5p": 13, "Te 5p": 6, "Te 5s": 2, "Sb 5s": 2, "the rest": 8}, "shares_of_the_highest_filled_state_percent": {"Te 5p": 42, "Sb 5p": 32, "Y 4d": 12, "Sb 5s": 6, "Te 5s": 2, "the rest": 6}, "shares_of_the_lowest_empty_state_percent": {"Y 4d": 74, "Sb 5p": 7, "Te 5p": 6, "Sb 5s": 2, "Te 5s": 1, "the rest": 9}}, "ground_state": {"method": "r²SCAN+rVV10", "program": "our DFT code", "energy_above_hull_meV_per_atom": 33, "magnetic_order": "none"}, "notes_on_the_results": {"notes": ["Part of Y 4d lies far down, among the s bands, which pull its lower mark down to −9.2 eV, and can pull its centre too, which comes out at −3.04 eV, so neither is given as a value.", "Part of Sb 5p lies far down, among the s bands, which pull its lower mark down to −6.8 eV, so that isn't given as a value.", "The remaining notes are on the crystal's structure and ground state.", "The crystal lies 33 meV per atom above another structure of this formula, one built by analogy with a form of LaSbTe, in space group Pnma too but with its atoms arranged differently."]}, "run_times": {"this_property": ["Our DFT code, r²SCAN+rVV10 single point with density of states (12 atoms, 84 k-points, 546-point k-mesh for the density of states): 32 s on 16 vCPUs (AMD EPYC)."]}}